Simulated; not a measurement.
{"formula": "Sr3Ca2Al5Sn", "space_group": "P-6m2", "property": "Mössbauer parameters", "of": {"nucleus": "119Sn"}, "method": {"name": "r²SCAN", "program": "dft", "known_error": "In our tests its isomer shifts missed 27 measured ones by 0.12 mm/s on average, and its splittings were typically a quarter off, and too large for tin(II)."}, "notes": ["The parameters are for atoms at rest. Velocities are for the γ ray of 23.87 keV. The splitting has the sign of eQVzz, for the excited level's tabulated quadrupole moment Q of −132 mb (Stone, IAEA, INDC(NDS)-0833, 2021).", "The isomer shift is against CaSnO₃ or SnO₂, from the density at the nucleus by a straight line that is fitted to the measured shifts of 27 sites. How well it ranks similar crystals hasn't been tested.", "Spin–orbit coupling is left out, which can move the gradients at and beside Sn. In our tests it moved some heavy elements' by next to nothing, and Bi's in Bi₂Se₃ by over half."], "values": {"sites": {"Sn": {"isomer_shift_mm_per_s": 2.0, "quadrupole_splitting_mm_per_s": -0.13, "Vzz_1e21_V_per_m2": 1.6, "asymmetry": 0, "Vzz_axis": "along c (towards a neighbouring Sr)"}}}, "structure": {"cell": {"a": 5.731, "c": 10.691}, "sites": [["Sr", "1a", 0, 0, 0], ["Sr", "2h", "1/3", "2/3", 0.3234], ["Ca", "2i", "2/3", "1/3", 0.1925], ["Al", "2g", 0, 0, 0.3037], ["Al", "3k", 0.8285, 0.1715, 0.5], ["Sn", "1c", "1/3", "2/3", 0]], "relaxed_in": "r²SCAN", "starting_structure": "a calculated one from the Open Quantum Materials Database"}, "ground_state": {"method": "r²SCAN", "program": "dft", "energy_above_hull_meV_per_atom": 61, "magnetic_order": "none"}, "notes_on_the_results": {"notes": ["At Sn, a coarser mesh of k-points changes the quadrupole splitting by 0.02 mm/s.", "By Löwdin's projections, Sn's valence shell holds 1.39 s and 3.22 p electrons, of which the p orbital along the axis of Vzz holds 1.03 electrons, and the two across it 1.09 each on average. These counts move charge from anions to cations, so they compare only between sites with like neighbours, and to about 0.03 electron. In our tests an imbalance of under 0.2 electron followed the gradient poorly. In a few test crystals an s electron was worth about +3.6 mm/s of shift, and a p electron −0.4."]}, "run_times": {"this_property": ["r²SCAN single point with electric field gradients (11 atoms, 726 k-points): 9 s on 16 vCPUs (AMD EPYC).", "r²SCAN single point with electric field gradients (11 atoms, 405 k-points): 21 s on 4 vCPUs (AMD EPYC).", "r²SCAN single point (11 atoms, 405 k-points): 24 s on 4 vCPUs (AMD EPYC).", "Together these used 5.4 vCPU-minutes."]}}